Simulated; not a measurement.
{"property": "hyperfine couplings of a paramagnetic defect, as ESR and ENDOR would see them", "host": "zinc-blende GaP", "formula": "GaP", "defect": "S on a site of P next to a vacancy of Ga", "symbol": "S_P–v_Ga", "charge": 0, "spin_S": "1", "method": "Every coupling is calculated by DFT, and not measured, in the plane-wave PAW program VASP 6.6.1 (a patched build), with the tensors as in Szász, Hornos, Marsman and Gali (Phys. Rev. B 88, 075202). Each is under its method's name: the screened hybrid HSE06; DD-PBE0, an unscreened hybrid with a share of 1/ε∞ = 0.107 of exact exchange (with ε∞ from r²SCAN in our DFT code); the meta-GGA r²SCAN; or the GGA PBEsol. With less exact exchange a trapped carrier tends to spread further. The cell has 216 sites, on r²SCAN's lattice from our DFT code, with one mean-value k-point, a cutoff of 280 eV and the PAW files Ga_GW, P_GW and S_GW. The starting structure and the spin came from an earlier search over sites, shapes and spins, in r²SCAN and HSE06 in our DFT code. HSE06 relaxed it at that spin, aiming at forces under 0.05 eV/Å. Each method was then made self-consistent at that one structure and spin, from HSE06's orbitals. To show the one k-point's error, which is probably smaller in the hybrids, PBEsol was also run on a 2×2×2 Monkhorst–Pack mesh. It leaves out the frozen core's polarisation at Ga, P and S. No quadrupole coupling is given for Ga, as the field gradient there depends too much on the PAW file or on spin–orbit coupling. The calculation is scalar-relativistic, with no spin–orbit coupling, and so has no g shift and no orbital term. It has no vibrations either. Nuclear spins, moments and abundances are from EasySpin's table, after Stone (IAEA INDC(NDS)-0658 and 0650).", "lab_check": "For nuclei other than transition-metal guests' own, the method passed its check against 73 measured couplings of 45 centres: HSE06's median error in a coupling's size was 7%, with 65 within 30%. DD-PBE0's was 7%, r²SCAN's 10% and PBEsol's 19%. HSE06's median error in 16 measured quadrupole couplings' sizes was 8%, and 58 of 71 centres had the point group of their source's model. Signs weren't checked, and many of the measured values were read from abstracts or from others' tables. Another 8 measured centres have no finished calculation.", "known_error": "In tests in HSE06 on a few centres, the largest coupling of the atom with the most spin changed by up to 7% in a cell twice as large (5 centres, in SiC, AlN, Si₃N₄ and HfO₂), by up to 3% with a higher cutoff and finer grids (9 centres), and by under 1% when relaxed further (10). In the first two of those tests, weaker couplings changed by up to 11% and 6%. All of those were at the Γ point. For five more centres in smaller cells of InGaZnO₄, In₂O₃ and ZnO, three of them at a mean-value point, the higher cutoff and finer grids changed none by over 4%. In narrower gaps the spin reaches further, and the errors are larger: for Se⁺ in Si, in PBEsol, 512 sites on a mesh changed the nearest Si's coupling by about 20%, and a weaker one by over a factor of two. Each PAW file was tested on a few small radicals or free ions, against all-electron X2C in PySCF in the same functional, with the coupling's operator by our own code. Each isotope below has VASP's error in a for the worst test with s-like spin, and for the worst with pure p or d spin, whose a comes from polarisation alone, where there was such a test. Those errors are percentages of the all-electron HSE06 value, and a positive one lies on the side away from zero. With p or d spin, much of r²SCAN's and PBEsol's difference from HSE06 in a is this error in the core's treatment, so b and the atoms' spins compare the functionals more fairly. The field gradients weren't tested in that way. Quadrupole couplings of B, Zn, Ga, Ge and In may be somewhat off. Searching 61 defects again, with three times the random moves, found a lower state at 7 of their 183 stable charges (4%).", "definitions": "Couplings are for H = S·A·I, with the state's whole spin S, and include the sign of the isotope's magnetic moment. The isotropic part a is the contact term. The axial part b is half of the dipolar principal value of largest size, so an axial tensor has a + 2b along its axis and a − b across it. At g = 2, 28.0 MHz splits a line by 1 mT. Vzz is the electric field gradient's principal value of largest size, and η is |Vxx − Vyy|/|Vzz|. In the methods other than HSE06, b and Vzz are from the principal values whose axes lie nearest to HSE06's. An atom's spin is the net spin, in electrons, of all the space that is nearer to it than to any other atom, so a vacancy's is shared among its neighbours. The parts by angular momentum are those within its PAW sphere, which misses much of a diffuse orbital and can take in some of a neighbour's. Places are in Å from the defect's middle. They and the axes are in the Cartesian frame of the primitive cell below. A small v is a vacancy.", "notes": ["Another state, with Sz = 0, was relaxed too, and in HSE06 lies 0.07 eV above this one. That one has opposed spins, and so is a mixture of spin states, whose own energies usually lie further apart."], "structure_in_HSE06": {"in_words": "One S lies on a 4-fold site of P, with 3 Ga at 2.35 Å. A 4-fold site of Ga is empty, 2.38 Å from the S.", "atoms_as_element_x_y_z_spin": ["S -0.69 0.69 -0.69 0.01", "P 2.01 0.57 2.01 0.46", "P 2.01 -2.01 -0.57 0.46", "P -0.57 -2.01 2.01 0.46", "Ga -2.05 -0.65 -2.05 0.00", "Ga 0.65 2.05 -2.06 0.00", "Ga -2.06 2.05 0.65 0.00"]}, "spin_on_all_atoms_by_element": {"HSE06": {"Ga": 0.16, "P": 1.83, "S": 0.01}, "DD-PBE0": {"Ga": 0.19, "P": 1.8, "S": 0.01}, "r²SCAN": {"Ga": 0.15, "P": 1.84, "S": 0.01}, "PBEsol": {"Ga": 0.23, "P": 1.76, "S": 0.01}, "PBEsol on the mesh": {"Ga": 0.25, "P": 1.74, "S": 0.01}}, "isotopes": {"³³S": {"I": "3/2", "γ/2π_MHz/T": 3.272, "Q_barn": -0.0678, "natural_abundance_percent": 0.76, "tests_on_radicals": {"with s-like spin": {"all_electron_a_in_HSE06_MHz": 230, "VASP's_error_percent": {"HSE06": 1, "r²SCAN": -3, "PBEsol": 3}}, "with pure p spin": {"all_electron_a_in_HSE06_MHz": 34.3, "VASP's_error_percent": {"HSE06": -1, "r²SCAN": -18, "PBEsol": 18}}, "VASP's_error_in_b_in_HSE06_percent": 0}}, "³¹P": {"I": "1/2", "γ/2π_MHz/T": 17.251, "natural_abundance_percent": 100.0, "tests_on_radicals": {"with s-like spin": {"all_electron_a_in_HSE06_MHz": 1159, "VASP's_error_percent": {"HSE06": 2, "r²SCAN": -4, "PBEsol": 3}}, "with pure p spin": {"all_electron_a_in_HSE06_MHz": 131, "VASP's_error_percent": {"HSE06": 14, "r²SCAN": -21, "PBEsol": 31}}, "VASP's_error_in_b_in_HSE06_percent": -1}}, "⁶⁹Ga": {"I": "3/2", "γ/2π_MHz/T": 10.248, "Q_barn": 0.171, "natural_abundance_percent": 60.108, "tests_on_radicals": {"with s-like spin": {"all_electron_a_in_HSE06_MHz": 1783, "VASP's_error_percent": {"HSE06": 1, "r²SCAN": -4, "PBEsol": 1}}, "with pure p spin": {"all_electron_a_in_HSE06_MHz": -310, "VASP's_error_percent": {"HSE06": 6, "r²SCAN": 39, "PBEsol": 2}}, "VASP's_error_in_b_in_HSE06_percent": 3}}}, "about_the_shells": "No symmetry was imposed on the runs. The approximate point group has those of the crystal's operations that keep the nearby atoms within 0.07 Å (0.2 Å in a flexible network, if its bonds match), and the main spins and their couplings within 15%, in HSE06 or on a mesh if one was run. Spins and tensors are averaged over it, since the supercell and its k-point often have less symmetry than the defect. Where they split like nuclei by more than that, the group found is too low. A shell is the nuclei of one element that lie about as far from the defect's middle and whose principal values match within about 5% of the largest, by symmetry or by chance. Its values are their mean, and its place, neighbours and axis are those of one of them. Only the defect's own atoms, those with the most spin and the most strongly coupled are given, and none that lies nearly as close to the defect's image in the next cell. The values are for one frozen structure, whose spin can be gathered on fewer atoms than ESR finds. A real centre that hops or tunnels between like distortions shows their average, and one on another of the host's sites may differ.", "approximate_point_group": "C3v", "shells": [{"nucleus": "³³S", "count": 1, "role": "the defect's own", "place_Å": "-0.69 0.69 -0.69", "from_the_nearest_atom_with_the_most_spin_Å": 3.81, "neighbours": "3 Ga at 2.35 Å", "spin_on_each_atom": {"HSE06": 0.008, "DD-PBE0": 0.009, "r²SCAN": 0.009, "PBEsol": 0.01, "PBEsol on the mesh": 0.012}, "spin_in_its_sphere_in_HSE06": {"s": -0.001, "p": 0.003}, "isotropic_a_MHz": {"HSE06": -1.89, "DD-PBE0": -1.39, "r²SCAN": -0.87, "PBEsol": -0.97, "PBEsol on the mesh": -0.85}, "axial_b_MHz": {"HSE06": -0.04, "DD-PBE0": -0.07, "r²SCAN": -0.06, "PBEsol": -0.12, "PBEsol on the mesh": -0.09}, "principal_values_in_HSE06_MHz": [-1.96, -1.85, -1.85], "quadrupole_coupling_eQVzz/h_MHz": {"HSE06": 17.2, "DD-PBE0": 17.0, "r²SCAN": 16.6, "PBEsol": 16.5, "PBEsol on the mesh": 17.0}, "η_in_HSE06": 0.0}, {"nucleus": "³¹P", "count": 3, "role": "the one with the most spin in HSE06", "place_Å": "2.01 -2.01 -0.57", "neighbours": "3 Ga at 2.34 to 2.36 Å", "spin_on_each_atom": {"HSE06": 0.463, "DD-PBE0": 0.425, "r²SCAN": 0.433, "PBEsol": 0.365, "PBEsol on the mesh": 0.374}, "spin_in_its_sphere_in_HSE06": {"s": 0.027, "p": 0.247, "d": -0.001}, "isotropic_a_MHz": {"HSE06": 245, "DD-PBE0": 209, "r²SCAN": 255, "PBEsol": 190, "PBEsol on the mesh": 198}, "axial_b_MHz": {"HSE06": 77.3, "DD-PBE0": 70.3, "r²SCAN": 70.5, "PBEsol": 58.4, "PBEsol on the mesh": 59.9}, "principal_values_in_HSE06_MHz": [399, 169, 166], "axis_of_b_in_HSE06": "-0.55 0.55 0.63"}, {"nucleus": "³¹P", "count": 6, "place_Å": "2.04 -4.75 -3.38", "from_the_nearest_atom_with_the_most_spin_Å": 3.93, "neighbours": "4 Ga at 2.36 to 2.38 Å", "spin_on_each_atom": {"HSE06": 0.039, "DD-PBE0": 0.041, "r²SCAN": 0.042, "PBEsol": 0.043, "PBEsol on the mesh": 0.04}, "spin_in_its_sphere_in_HSE06": {"s": 0.002, "p": 0.024}, "isotropic_a_MHz": {"HSE06": 14.2, "DD-PBE0": 12.5, "r²SCAN": 18.4, "PBEsol": 13.2, "PBEsol on the mesh": 15.7}, "axial_b_MHz": {"HSE06": 8.06, "DD-PBE0": 8.41, "r²SCAN": 8.37, "PBEsol": 8.36, "PBEsol on the mesh": 7.68}, "principal_values_in_HSE06_MHz": [30.3, 6.3, 5.97], "axis_of_b_in_HSE06": "-0.35 0.64 0.68"}, {"nucleus": "⁶⁹Ga", "count": 3, "place_Å": "3.40 -3.40 0.70", "from_the_nearest_atom_with_the_most_spin_Å": 2.34, "neighbours": "4 P at 2.34 to 2.37 Å", "spin_on_each_atom": {"HSE06": 0.005, "DD-PBE0": 0.006, "r²SCAN": 0.004, "PBEsol": 0.008, "PBEsol on the mesh": 0.009}, "spin_in_its_sphere_in_HSE06": {"s": -0.003, "p": -0.003, "d": 0.007}, "isotropic_a_MHz": {"HSE06": -23.9, "DD-PBE0": -19.3, "r²SCAN": -21.6, "PBEsol": -13.4, "PBEsol on the mesh": -13.0}, "axial_b_MHz": {"HSE06": 0.83, "DD-PBE0": 0.89, "r²SCAN": 0.7, "PBEsol": 0.88, "PBEsol on the mesh": 0.93}, "principal_values_in_HSE06_MHz": [-25.4, -24.1, -22.3], "axis_of_b_in_HSE06": "0.66 -0.66 0.36"}, {"nucleus": "³¹P", "count": 3, "place_Å": "4.77 0.67 4.77", "from_the_nearest_atom_with_the_most_spin_Å": 3.91, "neighbours": "4 Ga at 2.36 to 2.37 Å", "spin_on_each_atom": {"HSE06": 0.03, "DD-PBE0": 0.032, "r²SCAN": 0.033, "PBEsol": 0.034, "PBEsol on the mesh": 0.035}, "spin_in_its_sphere_in_HSE06": {"s": 0.001, "p": 0.019}, "isotropic_a_MHz": {"HSE06": 10.4, "DD-PBE0": 9.51, "r²SCAN": 13.6, "PBEsol": 10.5, "PBEsol on the mesh": 12.0}, "axial_b_MHz": {"HSE06": 6.21, "DD-PBE0": 6.63, "r²SCAN": 6.6, "PBEsol": 6.76, "PBEsol on the mesh": 6.85}, "principal_values_in_HSE06_MHz": [22.8, 4.28, 4.04], "axis_of_b_in_HSE06": "0.63 0.45 0.63"}, {"nucleus": "⁶⁹Ga", "count": 6, "caution": "Some of these results are doubtful; see the notes after them.", "place_Å": "3.37 1.97 0.70", "from_the_nearest_atom_with_the_most_spin_Å": 2.36, "neighbours": "4 P at 2.36 to 2.38 Å", "spin_on_each_atom": {"HSE06": 0.018, "DD-PBE0": 0.019, "r²SCAN": 0.016, "PBEsol": 0.021, "PBEsol on the mesh": 0.021}, "spin_in_its_sphere_in_HSE06": {"s": -0.001, "p": 0.009, "d": 0.009}, "isotropic_a_MHz": {"HSE06": -10.8, "DD-PBE0": -7.77, "r²SCAN": -9.53, "PBEsol": -2.14, "PBEsol on the mesh": 1.18}, "axial_b_MHz": {"HSE06": 3.18, "DD-PBE0": 3.13, "r²SCAN": 2.91, "PBEsol": 2.98, "PBEsol on the mesh": 2.89}, "principal_values_in_HSE06_MHz": [-14.7, -13.3, -4.45], "axis_of_b_in_HSE06": "0.57 0.59 -0.57", "notes_on_the_results": {"caution": ["Between the one k-point and the mesh, PBEsol differs by over a third in this shell's largest hyperfine coupling, so every method is rough there."]}}, {"nucleus": "⁶⁹Ga", "count": 3, "place_Å": "3.41 4.75 3.41", "from_the_nearest_atom_with_the_most_spin_Å": 4.63, "neighbours": "4 P at 2.36 to 2.37 Å", "spin_on_each_atom": {"HSE06": -0.001, "DD-PBE0": -0.001, "r²SCAN": -0.001, "PBEsol": 0.0, "PBEsol on the mesh": 0.0}, "spin_in_its_sphere_in_HSE06": {"s": -0.001, "p": -0.002, "d": 0.001}, "isotropic_a_MHz": {"HSE06": -5.02, "DD-PBE0": -4.88, "r²SCAN": -5.62, "PBEsol": -4.57, "PBEsol on the mesh": -4.21}, "axial_b_MHz": {"HSE06": -0.13, "DD-PBE0": -0.13, "r²SCAN": -0.2, "PBEsol": -0.12, "PBEsol on the mesh": -0.13}, "principal_values_in_HSE06_MHz": [-5.29, -4.98, -4.81], "axis_of_b_in_HSE06": "-0.71 0.00 0.71"}, {"nucleus": "⁶⁹Ga", "count": 6, "place_Å": "3.41 -6.13 -2.03", "from_the_nearest_atom_with_the_most_spin_Å": 4.59, "neighbours": "4 P at 2.36 Å", "spin_on_each_atom": {"HSE06": -0.001, "DD-PBE0": -0.001, "r²SCAN": -0.001, "PBEsol": 0.0, "PBEsol on the mesh": 0.0}, "spin_in_its_sphere_in_HSE06": {"s": -0.001, "p": -0.002, "d": 0.001}, "isotropic_a_MHz": {"HSE06": -4.42, "DD-PBE0": -4.36, "r²SCAN": -4.99, "PBEsol": -4.17, "PBEsol on the mesh": -3.99}, "axial_b_MHz": {"HSE06": -0.12, "DD-PBE0": -0.12, "r²SCAN": -0.18, "PBEsol": -0.14, "PBEsol on the mesh": -0.12}, "principal_values_in_HSE06_MHz": [-4.66, -4.38, -4.21], "axis_of_b_in_HSE06": "0.69 -0.06 0.72"}], "zero_field_splitting": {"about": "It's for H = D(Sz² − S(S+1)/3) + E(Sx² − Sy²), and has only the electrons' magnetic dipole interaction, in one spin-polarised determinant. That leaves out spin–orbit coupling, which matters beside heavier atoms, or where two spins share one atom or a diatomic. It isn't corrected for spin contamination, which can change it by tens of per cent. A D or an E under about 150 MHz can be wholly the supercell's, and where E is near D/3, D's sign means little. Unless symmetry makes it zero, a small E beside a large D is rough, and is given only as a bound. It missed its check against 8 measured centres in diamond, SiC and h-BN: HSE06's median error in D's size was 42%, with 6 too large, and PBEsol's was 23%.", "D_MHz": {"HSE06": 873, "DD-PBE0": 811, "r²SCAN": 828, "PBEsol": 728}, "size_of_E_MHz": {"HSE06": 0, "DD-PBE0": 0, "r²SCAN": 0, "PBEsol": 0}, "axis_in_HSE06": "0.58 -0.58 0.58"}, "agreement_between_methods": {"about": "Each is against HSE06. The overlap is 1 − Σ|s − s′|/Σ(|s| + |s′|) over all atoms, and is 1 where their spins are the same. The counts and the mean are over the shells above that have a principal value of 5 MHz or more in HSE06, and the mean is of the changes' sizes, in the principal value whose axis lies nearest to that of HSE06's largest.", "DD-PBE0": {"overlap_of_the_atoms'_spins": 0.95, "shells_with_the_same_sign_of_a": "6 of 6", "same_strongest_shell": true, "mean_change_in_the_largest_principal_value_percent": 10}, "r²SCAN": {"overlap_of_the_atoms'_spins": 0.95, "shells_with_the_same_sign_of_a": "6 of 6", "same_strongest_shell": true, "mean_change_in_the_largest_principal_value_percent": 11}, "PBEsol": {"overlap_of_the_atoms'_spins": 0.86, "shells_with_the_same_sign_of_a": "6 of 6", "same_strongest_shell": true, "mean_change_in_the_largest_principal_value_percent": 24}}, "host_crystal": {"space_group": "F-43m", "primitive_cell_Å": ["2.7260 -2.7260 0.0000", "-2.7260 0.0000 -2.7260", "2.7260 2.7260 0.0000"], "supercell_matrix": [[-3, -6, -3], [-3, 0, 3], [-3, 0, -3]], "nearest_image_Å": 16.4}, "run_times": ["a rough start in PBEsol or PBEsol+U, an HSE06 relaxation, and the couplings in HSE06 and then in the three other methods, and in PBEsol on a mesh, in VASP (215 atoms): 5,345 s on 32 vCPUs (Intel Xeon).", "a rough start in PBEsol or PBEsol+U and an HSE06 relaxation of the other state, in VASP (215 atoms): 1,031 s on 32 vCPUs (Intel Xeon)."]}